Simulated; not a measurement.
{"formula": "CoPt3O8", "space_group": "R-3m", "property": "orbital make-up of the electronic states", "method": {"name": "r²SCAN+rVV10, with Löwdin's projections of the states", "program": "our DFT code", "known_error": "In our tests on 61 crystals, our DFT code and VASP agreed within 0.05 eV on a centre and 1 point on a share nine times in ten, but another choice of orbitals often changes a share by 10 to 60% of itself, and typically moves a centre by 0.1 eV, or by 0.3 for an early metal's d and 0.7 for a metal's p."}, "notes": ["Our DFT code projects the states on free atoms' orbitals, made orthogonal by Löwdin's method, and our own script averages over energy, so counts and shares are approximate.", "A shell's centre is the mean energy of the middle 80% of its filled states, over all its element's atoms, and its marks are the means around their 10% and 90% points. Its count includes its share of the bonds, so a formally empty shell has one too.", "What a shell has below the lowest energy that is counted, as in the 2s bands of N, O and F, is left out, so its count can be short.", "Energies are from the valence-band top, and states are counted down to −12 eV. A shell may have gaps between its marks, so its centre is a mean and needn't be a level. Weight in a distant band can pull a mark far out, and the centre too.", "The shares of the highest filled and the lowest empty state are means over any states that are degenerate with them. Those within 0.3 eV can differ, since a flatter band nearby can outweigh that state.", "The rest of the states lies in shells that aren't named, such as most elements' outer s, or in no orbital, as between the atoms. Most metals' empty p shells aren't projected on, so their neighbours' counts and shares take in part of that weight.", "These states are calculated without spin–orbit coupling, which would split Pt 5d.", "The remaining notes are on the crystal's structure and ground state.", "Without a U, the gap in r²SCAN+rVV10 of a compound with moments on an open d shell can be several times too narrow.", "r²SCAN+rVV10 can choose the wrong magnetic order, or give one to a crystal that really has none."], "caution": "The crystal's structure or ground state is in some doubt; see the notes after the results.", "values": {"filled_shells": {"Co 3d": {"electrons_per_atom": 7.0, "centre_eV": -2.51, "lower_mark_eV": -5.8, "upper_mark_eV": -0.7}, "Pt 5d": {"electrons_per_atom": 7.6, "centre_eV": -3.69, "lower_mark_eV": -7.2, "upper_mark_eV": -0.7}, "O 2p": {"electrons_per_atom": 4.8, "centre_eV": -4.01, "lower_mark_eV": -7.0, "upper_mark_eV": -0.9}}, "shares_within_0.3_eV_of_the_valence_band_top_percent": {"O 2p": 47, "Pt 5d": 42, "Co 3d": 7, "the rest": 4}, "shares_within_0.3_eV_of_the_conduction_band_bottom_percent": {"Co 3d": 60, "O 2p": 25, "Pt 5d": 11, "the rest": 4}, "shares_of_the_highest_filled_state_percent": {"O 2p": 54, "Pt 5d": 44, "the rest": 2}, "shares_of_the_lowest_empty_state_percent": {"Co 3d": 76, "O 2p": 19, "Pt 5d": 4, "the rest": 1}}, "structure": {"cell": {"a": 6.081, "c": 12.753}, "sites": [["Co", "3a", 0, 0, 0], ["Pt", "9e", 0.5, 0, 0], ["O", "6c", 0, 0, 0.2574], ["O", "18h", 0.1587, 0.8413, 0.0718]], "relaxed_in": "r²SCAN+rVV10", "starting_structure": "a calculated one from the Alexandria database"}, "ground_state": {"method": "r²SCAN+rVV10", "program": "our DFT code", "energy_above_hull_meV_per_atom": 98, "magnetic_order": "antiferromagnetic", "kind_of_order_is_decided_in_this_method": false}, "notes_on_the_results": {"notes": ["The remaining notes are on the crystal's structure and ground state.", "The magnetic order is undecided, since the lowest states are too close to rank with confidence."]}, "run_times": {"this_property": ["Our DFT code, r²SCAN+rVV10 single point with density of states (24 atoms, 6×6×6 k-mesh, 11×11×11 k-mesh for the density of states, spin-polarised): 56 s on 16 vCPUs (AMD EPYC)."]}}